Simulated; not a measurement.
{"formula": "Y", "space_group": "P6_3/mmc", "property": "relaxed structure and ground state", "method": {"name": "rev-vdW-DF2", "program": "VASP 6.6.1", "in_general": "The crystal is relaxed with density functional theory in VASP, a plane-wave PAW code, using rev-vdW-DF2, a nonlocal van der Waals functional, with spin. DFT starts from a learned potential's guess (PET-MAD or PET-OMat) where that lies near the starting structure, and from the starting structure too where the guess goes far. A few collinear magnetic orders are tried wherever a moment survives, and the relaxation keeps the starting symmetry unless such an order lowers it. All this is at 0 K, for perfectly ordered crystals, without zero-point energy, spin–orbit coupling or a Hubbard U. VASP gives the energies, forces and stresses, and our own optimiser moves the atoms and the cell, with the stress corrected for the finite cutoff."}, "structure": {"cell": {"a": 3.619, "c": 5.616}, "sites": [["Y", "2c", "1/3", "2/3", 0.25]], "relaxed_in": "rev-vdW-DF2", "starting_structure": "a measured one from the Crystallography Open Database", "before_relaxation": {"space_group": "P6_3/mmc", "cell": {"a": 3.651, "c": 5.747}, "sites": [["Y", "2c", "1/3", "2/3", 0.25]]}}, "values": {"volume_Å3_per_atom": 31.86, "density_g_per_cm3": 4.63, "formation_energy_eV_per_atom": 0.0, "band_gap_eV": 0.0, "magnetic_order": "none"}, "measured": ["Measured at an unlisted temperature: a = 3.647 Å and c = 5.731 Å (Spedding et al., Acta Crystallographica, 1956; COD 9010984). The relaxed volume is 3.5% smaller.", "The calculation began from the structure of COD 1539818 (Journal of Nuclear Materials 2, 209, 1960)."], "notes_on_the_results": {"notes": ["Relaxed Y: space group P6_3/mmc, 2 atoms in the primitive cell, 31.86 Å³ per atom, 4.63 g/cm³", "Neighbours: Y has 12 Y (6 at 3.50 and 6 at 3.62 Å) [anticuboctahedron].", "Formation energy: 0.000 eV per atom, from hcp Y (space group P6_3/mmc).", "Magnetism: no moments. No lower state came from starting with parallel or opposed spins.", "Band gap (rev-vdW-DF2): none, so it is a metal. The density of states at the Fermi level, averaged over about 0.1 eV, is 1.92 per eV per atom."]}, "run_times": {"this_calculation": ["VASP, rev-vdW-DF2 single point, 7 runs (light settings): from 16 s (2 atoms, 847 k-points) to 1.7 min (4 atoms, 378 k-points, spin-polarised) on 16 vCPUs (AMD EPYC), summing to 6.1 min.", "The learned potential PET-OMat, finite-difference Hessian to precondition DFT's relaxation, 2 runs (2 atoms): 9 to 10 s each on 4 vCPUs (AMD EPYC).", "VASP, rev-vdW-DF2 relaxation, 2 runs (2 atoms, 4 steps): 83 s (847 k-points) and 2.5 min (2,250 k-points) on 16 vCPUs (AMD EPYC).", "VASP, rev-vdW-DF2 single point with band energies (2 atoms, 847 k-points, bands at 174 k-points): 37 s on 16 vCPUs (Intel Xeon).", "Together these used 2.8 vCPU-hours."]}}